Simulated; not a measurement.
{"formula": "ScPdSn2", "space_group": "I4/mmm", "property": "relaxed structure and formation energy", "method": {"name": "r²SCAN", "program": "dft", "known_error": "On alloys and other crystals with few anions or none in our tests, it missed measured formation enthalpies by 0.05 eV per atom and volumes by 1.5% on average. Its competing phases and elements may have used any of our builds. Put on one zero, their energies agreed within 0.13 meV per atom in nine of ten, but about one magnetic run in fifty ended in another state."}, "notes": ["A learned potential took the relaxation's first steps, and DFT finished it. No distortion of lower symmetry was looked for, except any that an order of spins or orbitals brings, so the crystal may be unstable against one.", "The values with spin–orbit coupling rest on a further run, with no atom moved. All the others leave it out.", "The hull is built from a list of measured and predicted phases of these elements, in the same method. Most of those were relaxed by a learned potential and then loosely by DFT, which in a few left the potential's cell as it was.", "In our tests the cohesive energies of 22 transition metals missed by 0.4 eV per atom on average, and a compound carries its elements' errors in proportion.", "The states at the Fermi level are averaged over about 0.1 eV.", "A label such as Sn1 counts that element's sites, in the structure's order.", "The formation energy is relative to hcp Sc (ferromagnetic in r²SCAN, unlike the real metal; the moments lower that metal by about 40 meV per Sc atom), fcc Pd (ferromagnetic in r²SCAN, unlike the real metal; the moments lower that metal by about 10 meV per Pd atom) and grey Sn.", "Our list of phases has no other structure of this formula, so none was compared.", "r²SCAN puts grey tin, the reference for Sn, about 0.1 eV per atom too far below white tin, the metal (against the real difference in Mehl et al., arXiv:2010.07168). So a metal's formation energy can be about 0.1 eV too high for each Sn atom, as our fit to measured intermetallics also finds, with a wide scatter. That changes its energy above the hull only where elemental Sn is a competing phase."], "values": {"formation_energy_eV_per_atom": -0.568, "energy_above_hull_meV_per_atom": 91, "cohesive_energy_eV_per_atom": 4.23, "band_gap_eV": 0.0, "states_at_fermi_level_per_eV_per_atom": 0.51, "unenhanced_sommerfeld_coefficient_mJ_per_K2_per_mol_of_atoms": 1.21, "density_g_per_cm3": 7.76, "volume_Å3_per_atom": 20.79, "magnetic_order": "none", "formation_energy_with_spin_orbit_eV_per_atom": -0.565, "band_gap_with_spin_orbit_eV": 0.0, "states_at_fermi_level_with_spin_orbit_per_eV_per_atom": 0.52, "dimensions_of_bonding": 3, "is_polar": false, "nearest_neighbours_Å": {"Pd–Sn": 2.74, "Sc–Pd": 2.99, "Sc–Sn": 3.1}, "neighbours": {"Sc": "4 Pd at 2.99 Å and 8 Sn (4 at 3.10 and 4 at 3.21 Å)", "Pd": "4 Sn at 2.74 Å, 4 Sc at 2.99 Å and 4 Pd at 3.19 Å [distorted cuboctahedron]", "Sn1": "4 Sc at 3.10 Å and 8 Sn (4 at 3.19 and 4 at 3.40 Å) [cuboctahedron]", "Sn2": "4 Pd at 2.74 Å, 4 Sc at 3.21 Å and 4 Sn at 3.40 Å"}, "lowest_mixture_of_other_formulas": [{"formula": "ScPdSn", "space_group": "P-62c", "share_of_atoms": 0.75, "formation_energy_eV_per_atom": -0.879, "structure_is_from": "the Materials Project"}, {"formula": "Sn", "share_of_atoms": 0.25}], "energy_above_that_mixture_meV_per_atom": 91}, "structure": {"cell": {"a": 4.506, "c": 16.38}, "sites": [["Sc", "4e", 0, 0, 0.1299], ["Pd", "4d", 0, 0.5, 0.25], ["Sn", "4c", 0, 0.5, 0], ["Sn", "4e", 0, 0, 0.3448]], "relaxed_in": "r²SCAN", "before_relaxation": {"source": "a calculated one from the Alexandria database", "space_group": "I4/mmm", "cell": {"a": 4.489, "c": 16.803}, "sites": [["Sc", "4e", 0, 0, 0.1299], ["Pd", "4d", 0, 0.5, 0.25], ["Sn", "4c", 0, 0.5, 0], ["Sn", "4e", 0, 0, 0.3456]]}}, "notes_on_the_results": {"notes": ["No lower state came from starting with parallel or opposed spins."]}, "run_times": {"relaxation_and_ground_state": ["The learned potential PET-MAD, first guess at the structure, which DFT may not use (8 atoms): 10 s on 4 vCPUs (AMD EPYC).", "r²SCAN single point, 10 runs: from 5 s (8 atoms, 256 k-points, light settings) to 20 s (16 atoms, 128 k-points, spin-polarised, light settings) on 4 vCPUs (AMD EPYC), summing to 1.7 min.", "r²SCAN single point, 2 runs (16 atoms, 128 k-points, spin-polarised, light settings): 11 to 13 s each on 16 vCPUs (AMD EPYC).", "r²SCAN relaxation, 2 runs (8 atoms, 243 k-points): 7 s (2 steps) and 19 s (9 steps) on 4 vCPUs (AMD EPYC).", "r²SCAN relaxation (8 atoms, 512 k-points, 7 steps): 9 s on 16 vCPUs (AMD EPYC).", "r²SCAN single point with band energies (8 atoms, 288 k-points, bands at 157 k-points): 4 s on 16 vCPUs (AMD EPYC).", "r²SCAN single point with density of states (8 atoms, 147 k-points, 1,176-point k-mesh for the density of states): 13 s on 4 vCPUs (AMD EPYC).", "r²SCAN+SOC single point with density of states (8 atoms, 147 k-points, 1,176-point k-mesh for the density of states): 16 s on 16 vCPUs (AMD EPYC).", "Together these used 24 vCPU-minutes."]}}